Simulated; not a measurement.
{"formula": "Gd2Mn3Cu9P7", "space_group": "P-6", "property": "magnetic ground state among collinear orders", "method": {"name": "r²SCAN", "program": "dft", "known_error": "On metals of V to Ni other than oxides and halides in our tests, it told rightly whether a magnet has a net moment or is an antiferromagnet in 82 of 96, made strong magnets' net moments 14% too large on average, and gave moments to 13 of 22 that have no magnetic order. Its competing phases and elements may have used any of our builds. Put on one zero, their energies agreed within 0.13 meV per atom in nine of ten, but about one magnetic run in fifty ended in another state."}, "notes": ["The moments are spins alone, and a site's is that within a sphere whose radius is about 0.4 of its atom's shortest bond.", "A label such as Gd1 counts that element's sites, in the structure's order.", "The polarisation is averaged over about 0.1 eV.", "Moments that are too large can reverse the polarisation's sign, as they do in iron.", "In our tests r²SCAN made most magnetic metals' net moments too large, a few by over half. A weak moment can be several times too large, and even a large one may not be real."], "caution": "Some of these results are doubtful; see the notes after them.", "values": {"magnetic_order": "ferrimagnetic", "kind_of_order_is_decided_in_this_method": false, "net_moment_μB_per_formula_unit": 9.2, "magnetisation_T": 0.36, "site_moments_μB": {"Gd1": 6.99, "Gd2": 6.99, "Mn": [3.84, -3.94], "Cu1": [-0.01, -0.04], "Cu2": [-0.01, -0.04], "Cu3": [-0.02, -0.06], "P1": -0.05, "P2": -0.04, "P3": [-0.01, -0.06]}, "spin_polarisation_at_fermi_level_percent": 12, "list_of_orders": [{"order": "the ground state's order (spins opposed in 2/3 of the Mn–Mn pairs at 3.24 Å, none of the Gd1–Gd2 pairs at 5.84 Å and 2/3 of the Gd1–Mn pairs at 3.66 Å)", "energy_meV_per_magnetic_atom": -96}, {"order": "spins opposed in 2/3 of the Mn–Mn pairs at 3.24 Å, 1/3 of the Gd1–Gd2 pairs at 5.84 Å and 2/3 of the Gd1–Mn pairs at 3.66 Å", "energy_meV_per_magnetic_atom": -96}, {"order": "spins opposed in 2/3 of the Mn–Mn pairs at 3.24 Å, all of the Gd1–Gd2 pairs at 5.84 Å and 2/3 of the Gd1–Mn pairs at 3.66 Å", "energy_meV_per_magnetic_atom": -94}, {"order": "Gd opposed to Mn (spins opposed in none of the Mn–Mn pairs at 3.24 Å, none of the Gd1–Gd2 pairs at 5.84 Å and all of the Gd1–Mn pairs at 3.66 Å)", "energy_meV_per_magnetic_atom": -11.9}, {"order": "parallel spins", "energy_meV_per_magnetic_atom": 0}]}, "structure": {"cell": {"a": 9.539, "c": 3.792}, "sites": [["Gd", "1a", 0, 0, 0], ["Gd", "1d", "1/3", "2/3", 0.5], ["Mn", "3j", 0.4466, 0.206, 0], ["Cu", "3j", 0.0948, 0.7203, 0], ["Cu", "3k", 0.0435, 0.2854, 0.5], ["Cu", "3k", 0.5015, 0.4497, 0.5], ["P", "1f", "2/3", "1/3", 0.5], ["P", "3j", 0.082, 0.4582, 0], ["P", "3k", 0.2473, 0.2078, 0.5]], "relaxed_in": "r²SCAN", "starting_structure": "a measured one from the Crystallography Open Database"}, "ground_state": {"method": "r²SCAN", "program": "dft", "energy_above_hull_meV_per_atom": 0}, "notes_on_the_results": {"notes": ["By their coarse meshes of k-points, the list's energies can be several meV off.", "The magnetic order is undecided, since the lowest states are too close to rank with confidence. One of them has opposed spins and no net moment, and the values are for another. Mn spins are opposed in 2/3 of the Mn–Mn pairs at 3.16 Å and in none at 3.79 Å.", "This is the lowest state found from 17 collinear starts. The list's distances and energies, per Gd or Mn atom, are from rougher runs with fewer k-points, on the structure relaxed from parallel spins. With the two compared states relaxed and with the full k-points, this state lies 101 meV per Gd or Mn atom below parallel spins. The list leaves out further states, from −92 up.", "By our own fit to the orders' energies, the couplings compete. So a non-collinear order, which this search leaves out, is likely to be lower.", "In its magnetic order, a distortion shifts atoms by up to 0.04 Å, which is averaged out in the structure that is given."]}}